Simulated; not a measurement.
{"formula": "CsHoCoSe3", "space_group": "Cmcm", "property": "phonon spectrum", "method": {"name": "harmonic phonons by finite displacements in r²SCAN+rVV10", "program": "Our DFT code for the forces and phonopy 4.13 for the interpolation, with our own scripts for the force constants and sums", "known_error": "In our tests of r²SCAN on magnetic insulators, mostly with a U, the highest optical frequency at Γ, without any longitudinal shift, was typically 1% from the measured one and at worst 35% (17 crystals), and the entropy, which lacks the spins' part, up to 22% too low (4)."}, "notes": ["The force constants are from frozen waves at 8 distinct wavevectors, on a superlattice that is at least 8 Å across.", "Its magnetic state has less symmetry than its space group, as has any distortion that comes with it, which can split modes, and where it makes two kinds of one named point, the softer is listed.", "The LO–TO splitting is from Born charges and ε∞ found by perturbation theory in our DFT code with PBEsol+U, on the crystal as relaxed in PBEsol+U, with a U of 3.32 eV on Co, so the longitudinal modes and the highest frequency are less sure than the rest.", "The optical frequencies at Γ are without the shift of the longitudinal modes.", "On a superlattice under 10 Å across the displacements may be off by 5% or more, since it has few of the long waves on which they rest.", "The sums over the modes are given whether or not the crystal survives to each temperature, and leave out anharmonicity, thermal expansion and the spins' part.", "The sums also lack the part of the 4f electrons that are held in the core.", "An instability between the calculated wavevectors could be missed, as could a weak one to a uniform strain.", "The Debye temperature is that of a Debye spectrum with the same mean frequency, and can lie far from the usual one, which rests on the sound waves.", "The dispersion's lines are in the reciprocal axes of the conventional cell, and run from Γ up to the wave that doubles the primitive cell. A point with * is interpolated, which is least sure for the lowest branches, and can make a real mode imaginary. At ζ = 0 the longitudinal modes have their shift for that direction. On a superlattice under 10 Å across, a low mode with * can be off by half or more, as one was in our test of HfVGe. The moments make some equivalent directions unlike. Each line is only one of those, and its indices don't say which.", "Wavevectors q are in the reciprocal axes of the conventional cell. After ≡ comes the shortest equivalent one.", "Our tests of these vibrations against measurement had no crystal with a partly filled 4f shell in the core.", "The remaining notes are on the crystal's structure and ground state.", "Ho is calculated as trivalent, with its 4f electrons held in the core, so their moment and levels are left out. Its PAW file is pslibrary's, regenerated with an added f projector that was set by agreement with VASP.", "r²SCAN's large moments can open a gap in a chalcogenide or pnictide of Fe, Co or Ni that is really a metal, as FeSe is, though a real gap may also be over twice as wide.", "r²SCAN+rVV10 can choose the wrong magnetic order, or give one to a crystal that really has none."], "structure": {"cell": {"a": 4.074, "b": 15.809, "c": 10.758}, "sites": [["Cs", "4c", 0, 0.2598, 0.25], ["Ho", "4a", 0, 0, 0], ["Co", "4c", 0, 0.5356, 0.25], ["Se", "4c", 0, 0.9468, 0.25], ["Se", "8f", 0, 0.3824, 0.5618]], "relaxed_in": "r²SCAN+rVV10", "starting_structure": "a calculated one from the Materials Project"}, "values": {"has_imaginary_modes": false, "highest_frequency_cm-1": 255, "optical_frequencies_at_gamma_cm-1": [35, 48, 50, 51, 53, 58, 60, 79, 80, 80, 80, 81, 85, 90, 121, 130, 134, 136, 136, 152, 153, 157, 161, 171, 174, 184, 189, 204, 204, 223, 238, 248, 250], "highest_longitudinal_frequency_at_gamma_cm-1": 255, "frequencies_at_zone_boundary_cm-1": {"q = (1, 0, 0) ≡ (0, 1, 0)": [20, 28, 31, 41, 42, 50, 50, 50, 55, 61, 66, 78, 81, 82, 85, 88, 89, 122, 130, 134, 136, 136, 152, 154, 158, 162, 174, 176, 184, 189, 204, 204, 224, 244, 247, 251], "q = (0, 0, 1/2)": [21, 21, 29, 29, 45, 45, 57, 57, 66, 66, 74, 74, 79, 79, 83, 83, 108, 108, 131, 131, 136, 136, 154, 154, 164, 164, 171, 171, 199, 199, 204, 204, 230, 230, 253, 253], "q = (1, 0, 1/2) ≡ (0, 1, 1/2)": [31, 31, 39, 39, 49, 49, 51, 51, 58, 58, 68, 68, 82, 82, 84, 84, 107, 107, 131, 131, 136, 136, 154, 154, 164, 164, 169, 169, 196, 196, 204, 204, 231, 231, 252, 252], "q = (1/2, 1/2, 0)": [40, 41, 53, 61, 62, 64, 66, 68, 70, 71, 79, 83, 85, 91, 105, 108, 109, 114, 134, 137, 150, 151, 155, 157, 158, 163, 172, 173, 180, 188, 196, 206, 212, 218, 243, 249], "q = (1/2, 1/2, 1/2)": [41, 41, 57, 57, 64, 64, 68, 68, 75, 75, 82, 82, 84, 84, 107, 107, 110, 110, 135, 135, 151, 151, 157, 157, 159, 159, 172, 172, 183, 183, 203, 203, 214, 214, 246, 246]}, "dispersion_cm-1": {"(ζ, 0, 0)": {"ζ = 0": [0, 0, 0, 35, 48, 50, 51, 53, 58, 60, 79, 79, 80, 80, 81, 89, 90, 121, 130, 134, 136, 152, 153, 157, 161, 165, 171, 174, 184, 189, 204, 218, 223, 238, 248, 250], "ζ = 1/2*": [40, 41, 54, 61, 62, 64, 66, 68, 69, 70, 79, 84, 85, 91, 105, 107, 110, 114, 133, 137, 150, 151, 155, 156, 158, 163, 172, 173, 180, 188, 196, 206, 212, 218, 242, 249], "ζ = 1": [20, 28, 31, 41, 42, 50, 50, 50, 55, 61, 66, 78, 81, 82, 85, 88, 89, 122, 130, 134, 136, 136, 152, 154, 158, 162, 174, 176, 184, 189, 204, 204, 224, 244, 247, 251]}, "(0, ζ, 0)": {"ζ = 0": [0, 0, 0, 35, 48, 50, 51, 53, 58, 60, 79, 80, 80, 81, 85, 90, 93, 122, 130, 134, 136, 136, 152, 153, 157, 162, 171, 180, 184, 189, 204, 204, 223, 243, 248, 250], "ζ = 1/2*": [13, 18, 27, 33, 46, 49, 50, 54, 55, 64, 69, 79, 81, 85, 86, 88, 89, 122, 130, 134, 136, 136, 152, 153, 158, 162, 173, 178, 184, 189, 204, 204, 223, 243, 248, 251], "ζ = 1": [20, 28, 31, 41, 42, 50, 50, 50, 55, 61, 66, 78, 81, 82, 85, 88, 89, 122, 130, 134, 136, 136, 152, 154, 158, 162, 174, 176, 184, 189, 204, 204, 224, 244, 247, 251]}, "(0, 0, ζ)": {"ζ = 0": [0, 0, 0, 36, 48, 50, 51, 53, 58, 60, 79, 79, 80, 80, 81, 85, 104, 121, 130, 134, 136, 136, 152, 157, 160, 161, 171, 174, 189, 204, 204, 204, 223, 238, 250, 255], "ζ = 1/4*": [11, 15, 27, 33, 40, 50, 54, 55, 58, 65, 76, 79, 79, 80, 81, 84, 105, 116, 130, 133, 136, 136, 152, 156, 162, 162, 171, 172, 192, 202, 204, 204, 225, 235, 251, 255], "ζ = 1/2": [21, 21, 29, 29, 45, 45, 57, 57, 66, 66, 74, 74, 79, 79, 83, 83, 108, 108, 131, 131, 136, 136, 154, 154, 164, 164, 171, 171, 199, 199, 204, 204, 230, 230, 253, 253]}}, "density_of_states": {"bin_width_cm-1": 20, "percent_of_modes": [0, 5, 12, 16, 11, 7, 6, 12, 10, 6, 7, 3, 6]}, "mean_frequency_cm-1": 126, "mean_frequency_by_element_cm-1": {"Cs": 59, "Ho": 101, "Co": 171, "Se": 141}, "debye_temperature_of_the_mean_frequency_K": 241, "widest_gap_cm-1": 0, "zero_point_energy_meV_per_atom": 23.4, "vibrational_free_energy_meV_per_atom": {"50 K": 22, "100 K": 16, "200 K": -11, "298 K": -49, "600 K": -209, "1000 K": -481}, "vibrational_entropy_J_per_K_mol_atoms": {"50 K": 7.1, "100 K": 17.5, "200 K": 32.2, "298 K": 41.6, "600 K": 58.7, "1000 K": 71.4}, "isochoric_heat_capacity_J_per_K_mol_atoms": {"50 K": 11.1, "100 K": 18.7, "200 K": 23.0, "298 K": 24.0, "600 K": 24.7, "1000 K": 24.9}, "isochoric_specific_heat_at_298_K_J_per_g_K": 0.243, "mean_on_site_force_constant_N_per_m": {"Cs": 30, "Ho": 122, "Co": 119, "Se": 105}, "rms_displacement_along_one_axis_at_298_K_Å": {"Cs": 0.147, "Ho": 0.102, "Co": 0.11, "Se": 0.106}, "rms_displacement_along_one_axis_at_0_K_Å": {"Cs": 0.049, "Ho": 0.036, "Co": 0.048, "Se": 0.044}, "rms_displacement_by_axis_at_298_K_Å": {"Cs": {"a": 0.13, "b": 0.128, "c": 0.179}, "Ho": {"a": 0.088, "b": 0.121, "c": 0.092}, "Co": {"a": 0.101, "b": 0.125, "c": 0.103}, "Se": {"a": 0.1, "b": 0.113, "c": 0.104}}}, "ground_state": {"method": "r²SCAN+rVV10", "program": "our DFT code", "energy_above_hull_meV_per_atom": 0, "magnetic_order_without_4f_moments": "antiferromagnetic"}, "notes_on_the_results": {"notes": ["The zone's boundary is listed only where a wave doubles the cell. The softest mode there has 46% of its kinetic energy on Se, 38% on Ho and 12% on Co, and moves the atoms mostly along c.", "The spectrum has no gap wider than 6 cm⁻¹.", "The forces are those of its calculated antiferromagnetic order at 0 K."]}, "run_times": {"this_property": ["Our DFT code, r²SCAN+rVV10 single point, 97 runs (spin-polarised): from 71 s to 4.4 min (both of those: 24 atoms, 48 k-points) on 16 vCPUs, summing to 4.1 h.", "Our DFT code, PBEsol+U single point, 4 runs (24 atoms, spin-polarised): from 29 s (8 k-points, light settings) to 48 s (16 k-points) on 4 vCPUs (AMD EPYC), summing to 2.6 min.", "Our DFT code, PBEsol+U single point (24 atoms, 60 k-points, spin-polarised): 42 s on 16 vCPUs (AMD EPYC).", "Our DFT code, PBEsol+U search for the lowest filling of the orbitals, 2 runs (24 atoms, 4 k-points, spin-polarised, light settings): 20 to 80 s each on 4 vCPUs (AMD EPYC).", "Our DFT code, PBEsol+U relaxation (24 atoms, 16 k-points, spin-polarised, 5 steps): 87 s on 16 vCPUs (AMD EPYC).", "Our DFT code, PBEsol+U single point with band energies, 3 runs (24 atoms, 60 k-points, spin-polarised): from 40 s (bands at 10 k-points) to 87 s (bands at 53 k-points) on 16 vCPUs (AMD EPYC), summing to 3.5 min.", "Our DFT code, PBEsol+U DFPT permittivity and Born charges with their ground state (24 atoms, 45 k-points, 144-point k-mesh for the field's response in a reduced basis, spin-polarised): 15 min on 32 vCPUs (AMD EPYC).", "phonopy, phonon spectrum and thermal properties from given force constants (12 atoms): 3 s on 4 vCPUs (AMD EPYC).", "phonopy, phonon density of states from given force constants (12 atoms): 2 s on 4 vCPUs (AMD EPYC).", "phonopy, phonon dispersion from given force constants (12 atoms): 2 s on 4 vCPUs (AMD EPYC).", "Together these used 75 vCPU-hours."]}}